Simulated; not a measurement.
{"formula": "Na5H7Se4O18", "space_group": "P-1", "property": "Seebeck coefficient against doping and temperature", "of": {"carriers": "holes"}, "method": {"name": "Boltzmann equation at a constant relaxation time, on HSE06's bands with spin–orbit coupling, as our own script fitted them to its levels and r²SCAN's", "program": "The DFT code and BoltzTraP2 26.3.1", "known_error": "In our only tests with gaps over 1 eV in r²SCAN, on three oxides and TiCoSb, whose gaps reach 2.2 eV, it fell short of all 14 measured coefficients, typically by a third. Our checks add no k-points between the lines that a note describes, so a value can occasionally be off by several times what they show, above all where many bands cross near an edge, as in a supercell."}, "notes": ["Each mass is that of one parabolic band with as many holes and the same conductivity or Seebeck coefficient.", "While one sign of carrier conducts, the coefficient depends on how the relaxation time changes with energy, and not on its length. The second set of values has scattering in proportion to the density of states, which in doped crystals missed measurements by more, nearly always falling short, and sometimes had the wrong sign.", "Doping only moves the Fermi level in the static crystal's bands, which is crude at 10²¹ per cm³. Phonon drag and polarons are left out, and whether the crystal can be so doped or so heated isn't calculated.", "The remaining notes are on the crystal's structure and ground state.", "The gap in r²SCAN is typically 20 to 30% too narrow, by our tests."], "caution": "Some of these results are doubtful; see the notes after them.", "structure": {"cell": {"a": 5.935, "b": 7.256, "c": 9.869, "alpha": 102.67, "beta": 98.87, "gamma": 100.46}, "sites": [["Na", "1a", 0, 0, 0], ["Na", "2i", 0.1325, 0.169, 0.397], ["Na", "2i", 0.3433, 0.2588, 0.8053], ["H", "1f", 0.5, 0, 0.5], ["H", "2i", -0.0482, 0.3278, 0.9175], ["H", "2i", 0.1478, 0.395, 0.0542], ["H", "2i", 0.2803, 0.5546, 0.6201], ["Se", "2i", 0.2493, 0.6885, 0.3724], ["Se", "2i", 0.413, 0.7976, 0.825], ["O", "2i", 0.0528, 0.8178, 0.3962], ["O", "2i", 0.0951, 0.3, 0.9631], ["O", "2i", 0.2194, 0.915, 0.7725], ["O", "2i", 0.2264, 0.5124, 0.4514], ["O", "2i", 0.2575, 0.6094, 0.2055], ["O", "2i", 0.3074, 0.5585, 0.7242], ["O", "2i", 0.3307, 0.1253, 0.2073], ["O", "2i", 0.4147, 0.7753, 0.9842], ["O", "2i", 0.4842, 0.1616, 0.5552]], "relaxed_in": "r²SCAN", "starting_structure": "a measured one from the Crystallography Open Database"}, "values": {"net_doping_per_cm3": [1e+18, 1e+19, 1e+20, 1e+21], "seebeck_coefficient_microvolt_per_K": {"300 K": [780, 582, 383, 181], "600 K": [801, 603, 404, 200], "900 K": [818, 620, 421, 218]}, "seebeck_coefficient_with_scattering_by_density_of_states_microvolt_per_K": {"300 K": [782, 583, 385, 188], "600 K": [805, 607, 408, 204], "900 K": [817, 619, 420, 217]}, "seebeck_coefficient_by_axis_microvolt_per_K": {"best conducting": {"300 K": [784, 585, 386, 183], "600 K": [800, 601, 402, 197], "900 K": [811, 612, 413, 210]}, "second": {"300 K": [736, 538, 340, 150], "600 K": [817, 618, 421, 229], "900 K": [891, 692, 495, 304]}, "third": {"300 K": [null, null, null, null], "600 K": [null, null, null, null], "900 K": [927, 729, 531, 336]}}, "conductivity_over_relaxation_time_1e18_per_ohm_m_s": {"300 K": [0.0024, 0.024, 0.24, 2.3], "600 K": [0.0017, 0.017, 0.17, 1.6], "900 K": [0.0013, 0.013, 0.13, 1.2]}, "conductivity_over_relaxation_time_by_axis_1e18_per_ohm_m_s": {"best conducting": {"300 K": [0.0066, 0.066, 0.66, 6.4], "600 K": [0.0049, 0.049, 0.49, 4.6], "900 K": [0.0036, 0.036, 0.35, 3.3]}, "second": {"300 K": [0.00038, 0.0038, 0.037, 0.3], "600 K": [0.00024, 0.0024, 0.024, 0.22], "900 K": [0.00022, 0.0022, 0.022, 0.21]}, "third": {"300 K": [null, null, null, null], "600 K": [null, null, null, null], "900 K": [9.2e-05, 0.00092, 0.0091, 0.09]}}, "fermi_level_below_the_valence_band_top_eV": {"300 K": [-0.18, -0.12, -0.06, 0.0], "600 K": [-0.41, -0.29, -0.17, -0.04], "900 K": [-0.64, -0.47, -0.29, -0.1]}, "conductivity_mass_in_electron_masses": {"300 K": [12, 12, 12, 12], "600 K": [16, 16, 16, 17], "900 K": [22, 22, 22, 24]}, "seebeck_mass_in_electron_masses": {"300 K": [9.2, 9.2, 9.1, 8.2], "600 K": [5.4, 5.4, 5.4, 4.8], "900 K": [4.1, 4.1, 4.1, 3.8]}, "highest_power_factor_over_relaxation_time_1e10_W_per_m_K2_s": {"300 K": 7.4, "600 K": 6.5, "900 K": 5.7}, "doping_at_that_power_factor_per_cm3": {"300 K": 9e+20, "600 K": 1e+21, "900 K": 1e+21}, "seebeck_coefficient_at_that_power_factor_microvolt_per_K": {"300 K": 188, "600 K": 200, "900 K": 218}, "gap_of_these_bands_eV": 5.72}, "ground_state": {"method": "r²SCAN", "program": "dft", "energy_above_hull_meV_per_atom": 0, "magnetic_order": "none"}, "notes_on_the_results": {"notes": ["The holes are so heavy that they may hop rather than move in bands, which the calculation assumes.", "The bands are r²SCAN's, corrected by a fit to HSE06's own levels at 37 k-points. Near the edges the fit misses a point that is left out of it by about 2 meV, on average.", "The bands have a gap of 5.72 eV, against a gap of 4.40 eV in r²SCAN with spin–orbit coupling.", "Within 0.3 eV of their top, the valence bands have maxima at the zone-boundary point k = (0, 0, 0.5) (one valley), at the zone-boundary point k = (0, 0.5, −0.5) (one valley, 0.03 eV lower), at the zone-boundary point k = (0, 0.5, −0.5) (one valley, 0.23 eV lower) and at the zone-boundary point k = (0, 0.5, −0.5) (one valley, 0.28 eV lower). Here k is in the reciprocal axes of the conventional cell. Valleys with a barrier of under 15 meV between them count as one. Where two bands cross, the interpolation can make the crossing look like a valley.", "The sums count the calculated bands' states within 1.2 eV of the band edges, with BoltzTraP2's limit on the Fermi function's argument (fd._FD_XMAX) set to 60. For the second set, our script finds the mean squared velocity at each energy in bins of 0.005 meV, on up to eight randomly shifted k-meshes.", "BoltzTraP2 interpolated the bands from 898 k-points that symmetry leaves distinct, and misses further points near the edges by about 1 meV. The crystal's lattice planes lie up to 9.4 Å apart, so each k-point near a band edge was put on a line of 16 across the zone, at right angles to those planes. As a check, the sums were repeated with lines of half as many, and with a Fourier series that is smoother from one line to the next, each time with other random shifts. That changes the given tables of Seebeck coefficients and conductivities by 3% or less, with a coefficient's size taken as at least 86 μV/K and at most 500. The values along an axis are null wherever it conducts under 2% as well as the best, since the fit's errors of a few meV can exceed the bands' own dispersion along it.", "The values without an axis are for grains of all orientations side by side. In so low a symmetry the axes are the conductivity's principal ones, which are found anew at each doping and temperature. It can conduct under 5% as well along the second and along the third as it does at best, so the coefficient there is of little use.", "The highest power factor is sought among the dopings of 10¹⁷ to 10²¹ per cm³ that give the coefficient the carriers' own sign, and leave the Fermi level within 0.5 eV of the gap. At 600 and 900 K it is still rising at one of those limits."]}, "run_times": {"this_property": ["r²SCAN+SOC single point with band energies, 6 runs (34 atoms, 30 k-points): from 15 s (bands at 7 k-points) to 2.0 min (bands at 42 k-points) on 16 vCPUs, summing to 6.2 min.", "Gaussian-process model of a hybrid's correction to the bands, 3 runs: 1 to 2 s each on 4 vCPUs (AMD EPYC), summing to 5 s.", "HSE06+SOC single point with band energies, 5 runs (34 atoms, 12 k-points, bands at 6 k-points, light settings): 2.1 to 4.1 min each on 32 vCPUs (Intel Xeon), summing to 14 min.", "r²SCAN+SOC single point with band energies, 11 runs (34 atoms, 30 k-points): from 71 s to 4.3 min (both of those: bands at 71 k-points) on 16 vCPUs (Intel Xeon), summing to 28 min.", "BoltzTraP2, band interpolation and Boltzmann transport, 3 runs (34 atoms, 20 bands): from 35 s (450 irreducible k-points) to 41 s (898 irreducible k-points) on 4 vCPUs (AMD EPYC), summing to 1.9 min.", "BoltzTraP2, band interpolation and search for valleys (34 atoms, 20 bands, 128 irreducible k-points): 5 s on 4 vCPUs (AMD EPYC).", "Together these used 17 vCPU-hours."]}}